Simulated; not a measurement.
{"formula": "BaLa5Se6", "space_group": "C2/m", "property": "electric field gradients and quadrupole couplings", "method": {"name": "r²SCAN+rVV10", "program": "dft", "known_error": "In our tests on 74 crystals, 83 quadrupole couplings of various elements lay typically 10% from the measured ones, and within 25% four times in five, though small ones can be far off."}, "notes": ["The gradients are for atoms at rest. Vzz is the tensor's principal value of largest size. A coupling is the size of eQVzz/h, for the isotope's tabulated quadrupole moment Q (Stone, IAEA, INDC(NDS)-0833, 2021). A site's number counts its element's sites in the structure's order."], "caution": "Some of these results are doubtful; see the notes after them.", "values": {"sites": {"Ba": {"Vzz_1e21_V_per_m2": -0.76, "asymmetry": 0.1, "isotope": "137Ba", "quadrupole_coupling_size_MHz": 4.32, "highest_NQR_line_MHz": 2.17}, "La1": {"Vzz_1e21_V_per_m2": -4.89, "asymmetry": 0.42, "Vzz_axis": "towards a neighbouring Se", "isotope": "139La", "quadrupole_coupling_size_MHz": 24.3, "highest_NQR_line_MHz": 5.12}, "La2": {"Vzz_1e21_V_per_m2": -0.91, "asymmetry": 0.59, "Vzz_axis": "at 50° to its shortest bond (to Se)", "isotope": "139La", "quadrupole_coupling_size_MHz": 4.52, "highest_NQR_line_MHz": 0.933}, "La3": {"Vzz_1e21_V_per_m2": 2.67, "asymmetry": 0.09, "Vzz_axis": "at 82° to its shortest bond (to Se)", "isotope": "139La", "quadrupole_coupling_size_MHz": 13.3, "highest_NQR_line_MHz": 2.84}, "Se1": {"Vzz_1e21_V_per_m2": -2.44, "asymmetry": 0.05}, "Se2": {"Vzz_1e21_V_per_m2": -2.5, "asymmetry": 0.12}}}, "structure": {"cell": {"a": 7.538, "b": 13.067, "c": 7.524, "beta": 109.57}, "sites": [["Ba", "2a", 0, 0, 0], ["La", "2d", 0, 0.5, 0.5], ["La", "4g", 0, 0.3329, 0], ["La", "4h", 0, 0.1625, 0.5], ["Se", "4i", 0.259, 0, 0.7474], ["Se", "8j", 0.2422, 0.3285, 0.7419]], "relaxed_in": "r²SCAN+rVV10", "starting_structure": "a calculated one from the Alexandria database"}, "ground_state": {"method": "r²SCAN+rVV10", "program": "dft", "energy_above_hull_meV_per_atom": 28, "magnetic_order": "none"}, "notes_on_the_results": {"notes": ["At La2, a coarser mesh of k-points changes the gradient by 11%.", "At Ba, Se1 and Se2, a coarser mesh of k-points may change the gradient by up to a quarter, or by 0.04 × 10²¹ V/m² where it is small."]}, "run_times": {"this_property": ["r²SCAN+rVV10 single point with electric field gradients, 2 runs (12 atoms): 20 s (294 k-points) and 30 s (576 k-points) on 16 vCPUs (AMD EPYC)."]}}